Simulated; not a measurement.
{"formula": "CoSb2F12", "space_group": "P-1", "property": "effective masses", "method": {"name": "r²SCAN+U+rVV10 without spin–orbit coupling or phonons, as the bare bands' conductivity masses, averaged over each edge's carriers at 300 K", "program": "The DFT code and BoltzTraP2 26.3.1"}, "notes": ["A carrier's mass is the harmonic mean over directions.", "The distance to the next band is the least at one k-point, among the states within 0.1 eV of the edge.", "The moments are held in their order, which a real crystal may have lost at 300 K. Another order, even of nearly the same energy, can halve or double a heavy mass.", "Values are capped at 50 mₑ. A heavier mass is only rough, and the interpolation's noise can make it far too light.", "These masses can depend strongly on the U, and with the same U two codes differed by a quarter in one of our tests. Real carriers in such a crystal may hop as small polarons, which are left out.", "The remaining notes are on the crystal's structure and ground state.", "In our tests on five chlorides and bromides, the gap in r²SCAN with a U was up to 1.5 eV too narrow. We have tested no fluoride, whose gap may be several eV too narrow.", "r²SCAN+U+rVV10 can choose the wrong magnetic order, or give one to a crystal that really has none."], "caution": "Some of these results are doubtful; see the notes after them.", "structure": {"cell": {"a": 4.948, "b": 5.365, "c": 8.515, "alpha": 74.48, "beta": 89.87, "gamma": 62.85}, "sites": [["Co", "1a", 0, 0, 0], ["Sb", "2i", 0.2616, 0.5109, 0.7323], ["F", "2i", 0.0354, 0.2583, 0.4499], ["F", "2i", -0.0016, 0.7318, 0.8698], ["F", "2i", 0.0683, 0.2626, 0.7987], ["F", "2i", 0.463, 0.7441, 0.061], ["F", "2i", 0.453, 0.7439, 0.7138], ["F", "2i", 0.4606, 0.7458, 0.3699]], "relaxed_in": "r²SCAN+U+rVV10 (U = 2.3 eV on Co)", "starting_structure": "a guess, made by putting other elements into another crystal's structure, and relaxing or resizing it with learned potentials"}, "values": {"electron_mass_mₑ": 0.77, "electron_masses_by_direction_mₑ": {"at 6° from the normal to the ac plane": 0.72, "at 20° from a": 0.78, "at 12° from [101]": 0.81}, "electron_mass_within_layers_mₑ": 0.75, "electron_density_of_states_mass_mₑ": 0.75, "effective_density_of_conduction_states_at_300_K_per_cm3": 1.6e+19, "distance_to_the_next_conduction_band_of_its_spin_eV": 0.32, "hole_mass_mₑ": "over 50", "hole_masses_by_direction_mₑ": {"along a": 20, "at 14° from the normal to the ac plane": "over 50", "at 3° from the normal to the ab plane": "over 50"}, "hole_mass_within_layers_mₑ": 39, "hole_density_of_states_mass_mₑ": 23, "effective_density_of_valence_states_at_300_K_per_cm3": 2.8e+21, "distance_to_the_next_valence_band_of_its_spin_eV": 0.01}, "ground_state": {"method": "r²SCAN+U+rVV10", "program": "dft", "energy_above_hull_meV_per_atom": 0, "magnetic_order": "antiferromagnetic"}, "notes_on_the_results": {"notes": ["Holes: 19.5 mₑ along a, 1500 at 14° from the normal to the ac plane and 6500 at 3° from the normal to the ab plane, with a harmonic mean of 58. Within the layers the mass runs from 19.5 mₑ along a to 1500 at 17° from the normal to the ac plane, with a harmonic mean of 38.6, or 28.1 with the heavier counted as 50. Their density-of-states mass, with all bands and valleys, is 23.1 mₑ. At the edge's own wavevector, the next band of its spin lies 0.06 eV lower. Among the states within 0.1 eV of the edge, that vertical distance falls to about 0.01 eV.", "The magnetic cell is twice as large as the crystal's primitive cell. That folds the bands, so the next band can be the same one, brought from another wavevector.", "The interpolation failed our checks on a uniform k-mesh of 160 points, so these masses are from one of 420, with any finer points near the band edges."], "on_the_method": {"known_error": "We have no test on magnets or on bands as narrow as its holes', whose masses depend strongly on the functional and the U, and whose real carriers often hop as small polarons."}}, "run_times": {"this_property": ["r²SCAN+U+rVV10 single point with band energies, 12 runs (30 atoms, 128 k-points, spin-polarised): from 67 s (bands at 187 k-points) to 2.2 min (bands at 320 k-points) on 16 vCPUs (AMD EPYC), summing to 19 min.", "BoltzTraP2, band interpolation and Boltzmann transport (30 atoms, 8 bands, 417 irreducible k-points): 6 s on 4 vCPUs (Intel Xeon).", "BoltzTraP2, band interpolation and Boltzmann transport (30 atoms, 8 bands, 1,175 irreducible k-points): 23 s on 32 vCPUs (AMD EPYC).", "Together these used 5.2 vCPU-hours."]}}